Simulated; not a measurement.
{"material": "amorphous Hf₉₀Mg₁₀ oxynitride with 15% N", "family": "amorphous high-κ oxides", "design": {"base": "Hf", "second": "Mg", "second_percent": 10, "third": null, "third_percent": 0, "fourth": null, "fourth_percent": 0, "nitrogen": 15}, "nominal_atomic_percent": {"Hf": 32.52, "Mg": 3.61, "N": 9.58, "O": 54.29}, "method": "One cell of this glass, which learned potentials quenched from the melt and DFT then relaxed. One cell's values scatter about the glass's. Springs kept the hot anions from pairing. So fast a quench leaves more disorder than a real glass has, and the composition may really crystallise or unmix. VASP then calculated the cells in r²SCAN+rVV10 at one k-point, without spin. A cell counts as relaxed if no force is over 0.15 eV/Å. A learned potential proposes how the ions follow a strain or a field, and directions in which it slides are pinned. That can leave one cell's modulus a fifth too high. The moduli are Voigt's averages, an upper bound. Neighbours are counted within 1.32 times the cation's usual distance to its three nearest anions, and their means are over the cations. The mean bond length averages each kind of bond's median. The formation energy is from the elements' crystals and molecules, whose runs had their own cutoff and k-meshes, with no correction. The electrons' responses are plain r²SCAN's. The spectrum is of independent electrons on a finer mesh, with the empty bands raised by HSE06's shift. Tauc's line is fitted where α is 30,000 to 200,000 per cm, and no gap is given where it ends well below the cells' lowest transitions. The index is at 633 nm, from ε∞ in a finite field, with that spectrum's dispersion.", "check_against_measurements": {"summary": "Against measurements on dense films and bulk glasses of oxides and oxynitrides, this method's mean error, and its root-mean-square error in a change, were: density 1% low and 5% (45 cases); Young's modulus 18% low and 21% (29 cases); index 1% high and 3% (34 cases); dielectric constant κ 3% low and 37% (76 cases); Tauc gap 13% low and 23% (31 cases, and 1 with no value). Over amorphous materials of all sorts, they were 1% high and 2% for 50 bond lengths, and 1% high and 13% for 53 coordination numbers. No formation energy or thermal conductivity was compared.", "properties": {"density": {"bar": "met", "least_change_taken_as_resolved": "12%"}, "Young's modulus": {"bar": "missed, with an error in a change of 21% (23% among films), against a bar of 11% and 64% for predicting no change", "least_change_taken_as_resolved": "26%"}, "refractive index": {"bar": "missed, with an error in a change of 4.1% among films, against a bar of 3.5% and 19% for predicting no change", "least_change_taken_as_resolved": "7%"}, "dielectric constant κ": {"bar": "missed, with an error in a change of 37% (45% among films), against a bar of 15% and 90% for predicting no change", "least_change_taken_as_resolved": "57%"}, "Tauc gap": {"bar": "missed, with an error in a change of 23%, against a bar of 9% and 39% for predicting no change", "least_change_taken_as_resolved": "26%"}, "mean bond length": {"bar": "missed, with an error in a change of 2.7% among films, against a bar of 2% and 22% for predicting no change", "least_change_taken_as_resolved": "4%"}, "mean coordination number": {"bar": "missed, with an error in a change of 13% (15% among films), against a bar of 10% and 69% for predicting no change", "least_change_taken_as_resolved": "17%"}}}, "atoms_in_the_cell": {"Hf": 33, "Mg": 4, "N": 10, "O": 55}, "density_g_per_cm3": 9.071, "youngs_modulus_gpa": 157.85, "mean_coordination": 5.973, "mean_bond_length_angstrom": 2.1, "formation_energy_ev_per_atom": -3.333, "static_dielectric_constant": 19.002, "refractive_index": 2.167, "tauc_gap_ev": 3.881, "bulk_modulus_gpa": 150.855, "shear_modulus_gpa": 59.539, "electronic_dielectric_constant": 4.507, "hse06_gap_between_levels_at_gamma_ev": 3.717, "failures": [], "structure_from_the_learned_potential": {"cubic_cell_side_angstrom": 10.883, "positions_angstrom": {"Hf": [[6.527, 6.032, 4.05], [8.912, 6.174, 0.865], [4.576, 4.903, 7.084], [3.268, 4.538, 3.697], [10.552, 8.741, 9.484], [2.28, 10.224, 5.011], [7.88, 10.536, 2.106], [9.993, 5.848, 3.711], [8.94, 2.799, 1.474], [3.1, 2.892, 10.086], [5.972, 9.718, 4.676], [9.205, 6.031, 6.933], [0.187, 8.409, 1.908], [0.846, 4.28, 1.222], [0.887, 3.928, 5.899], [7.581, 8.995, 7.85], [2.374, 0.07, 8.627], [1.964, 5.694, 8.652], [5.369, 6.331, 9.903], [5.7, 2.454, 4.902], [1.739, 7.123, 5.267], [2.608, 8.718, 10.873], [9.807, 9.282, 4.648], [4.119, 0.688, 2.402], [4.276, 7.32, 2.466], [0.225, 1.099, 3.13], [8.942, 2.849, 4.726], [10.201, 0.67, 7.092], [5.058, 3.664, 1.486], [7.415, 4.103, 9.679], [10.492, 3.548, 9.041], [5.729, 9.536, 10.701], [7.891, 0.784, 9.794]], "Mg": [[0.074, 0.788, 0.033], [4.324, 8.412, 7.564], [3.155, 2.313, 6.954], [5.696, 1.267, 7.757]], "N": [[5.716, 7.86, 3.736], [10.827, 6.094, 1.806], [5.078, 5.447, 2.513], [4.545, 2.622, 3.285], [9.364, 4.24, 10.79], [10.154, 10.194, 2.64], [0.85, 9.716, 0.03], [1.346, 4.278, 10.069], [0.164, 2.287, 1.476], [2.734, 4.15, 1.789]], "O": [[4.971, 5.094, 5.171], [6.468, 10.541, 8.754], [6.196, 8.074, 9.193], [2.156, 0.591, 3.228], [7.085, 8.939, 1.118], [6.994, 3.247, 0.808], [8.956, 0.848, 0.65], [0.121, 2.501, 4.63], [5.054, 2.938, 6.743], [6.066, 0.255, 2.977], [0.59, 2.446, 7.35], [8.692, 1.545, 3.179], [7.155, 3.717, 4.497], [3.882, 1.495, 8.696], [8.987, 9.821, 6.553], [2.405, 5.704, 6.58], [6.556, 0.387, 0.372], [5.914, 0.673, 5.781], [1.648, 1.445, 9.896], [3.134, 3.932, 8.207], [3.089, 6.629, 3.907], [0.25, 5.112, 7.707], [1.113, 8.741, 4.108], [4.027, 10.029, 0.942], [4.495, 7.595, 0.331], [4.651, 4.413, 10.454], [9.762, 1.617, 9.109], [2.222, 7.953, 1.754], [6.0, 8.853, 6.563], [8.888, 9.956, 9.249], [4.029, 10.122, 4.07], [8.041, 5.981, 2.652], [2.704, 3.323, 5.338], [7.783, 6.452, 5.666], [9.7, 7.949, 0.29], [1.41, 7.461, 9.491], [7.915, 9.754, 4.061], [9.659, 7.79, 3.317], [9.528, 3.994, 2.958], [9.758, 4.582, 5.516], [2.636, 0.459, 6.657], [8.782, 4.408, 8.194], [2.786, 8.582, 6.225], [4.083, 1.937, 0.714], [1.084, 5.227, 4.267], [9.093, 7.539, 8.279], [10.549, 7.156, 5.685], [8.738, 1.742, 6.344], [6.161, 5.158, 8.297], [3.62, 9.468, 9.149], [0.523, 10.164, 8.149], [6.919, 2.314, 8.954], [0.193, 10.87, 5.3], [7.156, 5.904, 10.678], [3.936, 6.562, 8.402]]}}, "structure_relaxed_by_dft": {"cubic_cell_side_angstrom": 10.865, "positions_angstrom": {"Hf": [[6.531, 5.989, 4.032], [8.887, 6.196, 0.853], [4.535, 4.896, 7.078], [3.246, 4.529, 3.672], [10.531, 8.734, 9.447], [2.273, 10.208, 5.004], [7.862, 10.5, 2.09], [9.965, 5.835, 3.722], [8.922, 2.789, 1.475], [3.076, 2.902, 10.094], [5.957, 9.719, 4.662], [9.208, 6.005, 6.932], [0.191, 8.388, 1.913], [0.823, 4.286, 1.236], [0.896, 3.917, 5.886], [7.567, 8.975, 7.845], [2.37, 0.077, 8.637], [1.953, 5.698, 8.64], [5.355, 6.33, 9.895], [5.643, 2.565, 4.934], [1.742, 7.118, 5.256], [2.599, 8.702, 10.853], [9.773, 9.279, 4.634], [4.115, 0.688, 2.403], [4.275, 7.341, 2.475], [0.235, 1.097, 3.113], [8.941, 2.828, 4.71], [10.176, 0.66, 7.087], [5.083, 3.653, 1.477], [7.398, 4.106, 9.634], [10.499, 3.528, 9.034], [5.699, 9.528, 10.663], [7.869, 0.785, 9.775]], "Mg": [[0.054, 0.79, 0.009], [4.307, 8.411, 7.552], [3.126, 2.308, 6.982], [5.672, 1.272, 7.746]], "N": [[5.732, 7.828, 3.755], [10.793, 6.11, 1.824], [5.057, 5.454, 2.495], [4.538, 2.628, 3.268], [9.368, 4.246, 10.772], [10.135, 10.173, 2.65], [0.864, 9.724, 0.019], [1.347, 4.297, 10.071], [0.157, 2.271, 1.452], [2.722, 4.13, 1.762]], "O": [[4.985, 4.965, 5.143], [6.452, 10.533, 8.728], [6.197, 8.052, 9.175], [2.166, 0.595, 3.233], [7.072, 8.899, 1.099], [6.999, 3.229, 0.782], [8.939, 0.841, 0.642], [0.13, 2.493, 4.616], [5.032, 2.949, 6.82], [6.047, 0.219, 2.95], [0.596, 2.429, 7.325], [8.699, 1.529, 3.16], [7.167, 3.718, 4.427], [3.871, 1.49, 8.72], [8.964, 9.804, 6.546], [2.419, 5.691, 6.562], [6.538, 0.375, 0.379], [5.849, 0.738, 5.739], [1.602, 1.485, 9.847], [3.106, 3.941, 8.216], [3.107, 6.616, 3.92], [0.261, 5.09, 7.692], [1.114, 8.723, 4.103], [4.009, 10.014, 0.944], [4.484, 7.589, 0.333], [4.655, 4.401, 10.433], [9.745, 1.596, 9.09], [2.215, 7.921, 1.748], [5.984, 8.873, 6.554], [8.868, 9.946, 9.222], [4.012, 10.051, 4.038], [8.039, 5.952, 2.649], [2.731, 3.313, 5.347], [7.788, 6.422, 5.647], [9.704, 7.956, 0.285], [1.402, 7.469, 9.464], [7.893, 9.74, 4.052], [9.634, 7.774, 3.331], [9.551, 3.977, 2.949], [9.75, 4.555, 5.515], [2.649, 0.442, 6.661], [8.792, 4.386, 8.18], [2.776, 8.571, 6.226], [4.071, 1.938, 0.728], [1.101, 5.206, 4.249], [9.09, 7.521, 8.276], [10.545, 7.108, 5.692], [8.709, 1.734, 6.33], [6.147, 5.166, 8.278], [3.644, 9.463, 9.15], [0.522, 10.147, 8.133], [6.909, 2.317, 8.929], [0.199, 10.853, 5.293], [7.137, 5.885, 10.673], [3.923, 6.563, 8.392]]}}, "run_times": ["melt and quench on the learned potential PET-MAD-S 1.6 (with VASP's single points, to correct its pressure), 6 runs (102 to 105 atoms): 7,859 to 8,468 s each on 4 vCPUs (AMD EPYC).", "r²SCAN+rVV10 relaxation in VASP, 6 runs (102 to 105 atoms): 538 to 943 s each on 16 vCPUs (AMD EPYC).", "r²SCAN response to a field in VASP, 4 runs (102 to 105 atoms): 1,173 to 2,238 s each on 16 vCPUs (AMD EPYC, Intel Xeon).", "r²SCAN+rVV10 force constants in VASP, 4 runs (102 to 105 atoms): 662 to 1,241 s each on 16 vCPUs (AMD EPYC).", "r²SCAN+rVV10 elastic constants in VASP, 6 runs (102 to 105 atoms): 847 to 1,670 s each on 16 vCPUs (AMD EPYC, Intel Xeon).", "HSE06 levels in VASP, 4 runs (102 to 105 atoms): 222 to 404 s each on 16 vCPUs (AMD EPYC, Intel Xeon).", "r²SCAN optical spectrum in VASP, 4 runs (102 to 105 atoms): 431 to 937 s each on 16 vCPUs (AMD EPYC, Intel Xeon)."]}